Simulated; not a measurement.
{"formula": "Mg2TeS", "space_group": "P3m1", "property": "point defect", "of": {"defect": "Cl on S's site"}, "method": {"name": "HSE06 supercell at one k-point, with the atoms held where r²SCAN+rVV10 left them after a search in PBEsol, and corrected for its size", "program": "VASP 6.6.1, with our DFT code for the band gap and the permittivities, and pydefect 0.10.1 for the correction"}, "notes": ["Charges from +1 to −1 were calculated, in a supercell of 48 atoms whose images lie 11.0 Å apart. There, at one mean-value k-point, away from Γ, VASP relaxed 13 defect structures with PBEsol, and then, with r²SCAN+rVV10, the best at each charge that the defect held. A relaxation stops, often at its first step in the second functional, once it is predicted to gain under 4 meV more in the first or 8 meV in the second, and that gain is counted. One that runs out of steps may have up to 50 meV left. The size correction (after Kumagai and Oba) uses a static permittivity of 7.0 to 7.7 by axis.", "Only the nearest neighbours are listed, so longer bonds may be left out.", "The remaining notes are on the crystal's structure and ground state.", "The gap in r²SCAN+rVV10 is typically 20 to 30% too narrow, by our tests.", "With spin–orbit coupling a gap in r²SCAN+rVV10 is usually too narrow, so it needn't be nearer the real one than the gap without."], "caution": "Some of these results are doubtful; see the notes after them.", "structure": {"cell": {"a": 4.275, "c": 6.96}, "sites": [["Mg", "1a", 0, 0, 0], ["Mg", "1b", "1/3", "2/3", 0.4371], ["Te", "1a", 0, 0, 0.5984], ["S", "1b", "1/3", "2/3", 0.0867]], "relaxed_in": "r²SCAN+rVV10", "starting_structure": "a calculated one from the Open Quantum Materials Database"}, "values": {"host_band_gap_eV": 2.4, "stable_charges": [1, 0], "further_charges_may_be_stable": true, "transition_levels": [{"charges": "+1/0", "above_valence_band_eV": null, "below_conduction_band_eV": null}]}, "ground_state": {"method": "r²SCAN+rVV10", "program": "our DFT code", "energy_above_hull_meV_per_atom": 91, "magnetic_order": "none"}, "notes_on_the_results": {"notes": ["VASP then ran HSE06 on three of the defect's structures and on the perfect cell, with the atoms held. Those are the states that were stable in r²SCAN or might become so, and the hybrid hasn't tested any other charge. The valence-band top is the perfect cell's highest level, moved by r²SCAN's step from its k-point to the true top, and the gap of 2.4 eV is HSE06's by our DFT code. These values leave out spin–orbit coupling, which narrows the ground state's gap by 0.27 eV.", "A carrier that is widely spread in r²SCAN isn't shown to be localised in the hybrid. In so small a cell its exchange with itself and the size correction then make its level too deep, so that isn't settled.", "A charge of −1 isn't counted, since its last carriers may belong to the host, and stay near the defect only in so small a cell. But it may be a real state of the defect.", "As the Fermi level rises through the gap, the defect's charge seems to go from +1 to 0, then −1. (+1/0) isn't settled, and came out 2.37 eV above the valence-band top and 0.03 eV below the conduction-band bottom. (0/−1) isn't settled, and came out 2.38 eV above the valence-band top and 0.02 eV below the conduction-band bottom.", "Counting from the valence-band top, the study from r²SCAN+rVV10's energies, in the same gap, has (+1/0) not settled; (0/−1) not settled. Not all of that study's levels are settled.", "At a charge of +1, it has 3 Mg at 2.48 to 2.64 Å, where S had 4 Mg at 2.44 to 2.54 Å (of which 1 Mg is now 3.66 Å away), and lies 0.4 Å off the site, and one Mg atom has moved 0.7 Å away from the defect's site. At a charge of 0, with one unpaired electron and 55% of the atoms' spin on one Mg, one Cl and one Te, it has 3 Mg at 2.52 Å, where S had 4 Mg at 2.44 to 2.54 Å (of which 1 Mg is now 3.68 Å away), and lies 1.0 Å off the site. At a charge of −1, it has 3 Mg at 2.46 to 2.67 Å, where S had 4 Mg at 2.44 to 2.54 Å (of which 1 Mg is now 3.89 Å away), and lies 1.4 Å off the site, and one Mg atom has moved 0.7 Å towards the defect's site.", "At a charge of 0 the structure wasn't relaxed in the hybrid, and may spread the electron too far in so polar a crystal, so its level may be deeper.", "The remaining notes are on the crystal's structure and ground state.", "Another structure of this formula, one from Alexandria in space group I-42d, lies 35 meV per atom below the crystal."], "on_the_method": {"known_error": "Twenty donors' levels were 0.13 eV from measured ones on average, but the eight deeper than 0.1 eV were 0.3 off and the worst 1.2."}}, "run_times": {"this_property": ["Our DFT code, r²SCAN single point, 2 runs (4 atoms): 9 s (108 k-points) and 10 s (450 k-points) on 4 vCPUs (AMD EPYC).", "Our DFT code, r²SCAN single point with band energies, 2 runs (4 atoms, 108 k-points): 6 s (bands at 3 k-points) and 11 s (bands at 69 k-points) on 4 vCPUs (AMD EPYC).", "Our DFT code, HSE06 single point (4 atoms, 108 k-points): 23 s on 16 vCPUs (Intel Xeon).", "Our DFT code, r²SCAN single point with band energies (4 atoms, 240 k-points, bands at 4 k-points): 4 s on 4 vCPUs (Intel Xeon).", "Our DFT code, r²SCAN DFPT Γ-point phonons, permittivity and Born charges with their ground state (4 atoms, 196 k-points, further k-points of its own for the field's response): 49 s on 4 vCPUs (Intel Xeon).", "pydefect, finite-size charge corrections, 17 runs: 1 to 4 s each on 4 vCPUs (AMD EPYC), summing to 42 s.", "Its runs, timed or not, include those on the perfect crystal, and the semilocal search for the defect's structures."]}}